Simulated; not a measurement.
{"formula": "La4IrNSe2", "space_group": "P2/m", "property": "band gap", "method": {"name": "HSE06, without phonons or spin–orbit coupling", "program": "dft", "known_error": "In our tests HSE06 closed several narrow gaps, of up to 0.3 eV, and an optical one of 0.75 eV. A zero can also be false where the real crystal has a lower symmetry."}, "notes": ["The calculation keeps the crystal's symmetry, so it could miss a gap that needs orbitals or charges to order, or atoms to pair."], "structure": {"cell": {"a": 6.965, "b": 4.135, "c": 7.394, "beta": 106.73}, "sites": [["La", "2m", 0.26, 0, 0.7873], ["La", "2n", 0.2703, 0.5, 0.2133], ["Ir", "1a", 0, 0, 0], ["N", "1e", 0.5, 0.5, 0], ["Se", "1f", 0, 0.5, 0.5], ["Se", "1g", 0.5, 0, 0.5]], "relaxed_in": "r²SCAN+rVV10", "starting_structure": "a calculated one from the Alexandria database"}, "values": {"band_gap_eV": 0.0, "band_gap_with_spin_orbit_eV": null}, "ground_state": {"method": "r²SCAN+rVV10", "program": "dft", "energy_above_hull_meV_per_atom": 72, "band_gap_eV": 0.0, "band_gap_with_spin_orbit_eV": 0.0, "magnetic_order": "none"}, "notes_on_the_results": {"notes": ["HSE06 with spin–orbit coupling wasn't run, since so plain a metal would have no gap with it either."]}, "run_times": {"this_property": ["HSE06 single point with band energies (8 atoms, 80 k-points, bands at 9 k-points): 22 s on 16 vCPUs (AMD EPYC).", "HSE06 single point (8 atoms, 80 k-points): 22 s on 16 vCPUs (AMD EPYC).", "Together these used 12 vCPU-minutes."]}}